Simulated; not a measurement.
{"material": "amorphous SiO₂/largely crystalline HfO₂ with an oxide layer of 50% Hg and 50% Sn", "family": "dipole layers between amorphous silica and largely crystalline hafnia", "design": {"dopant": "Hg", "codopant": "Sn", "share": 50}, "added_cations_1e14_per_cm2": {"Hg": 3.63, "Sn": 3.63}, "method": "Learned potentials made this structure. NEP89 quenched the two films, and PET-MAD relaxed them, and then, with every mass set to 25 u, melted the middle of the stack at 5000 K, held it at 3200 K for 4.5 ps, cooled it to 1400 K in 9 ps and then to 100 K, and relaxed it. r²SCAN at 500 eV (PAW, Γ point, dipole correction) then relaxed it for up to 12 steps, towards 0.12 eV/Å. Atoms tagged 0 stayed where the potentials put them, and those tagged 2 moved as one body. The undoped stacks' and crystalline oxides' values were calculated beforehand in the DFT code, with the same PAW files. A threshold shift is the vacuum step of a blank, which is the same stack with a layer of HfO₂, less this stack's.", "check_against_measurements": "This method missed its check: for six elements, differences between mean shifts were 0.32 V off, where 0.25 was allowed and predicting no change gives 0.44. That supports a large change's direction, and not its size. The other quantities are unchecked. No measured shift was compared for Hg. No measured shift was compared for Sn.", "limits": "There is no silicon channel, gate metal or fixed charge, and the layer was put at the interface by hand. The potentials have no explicit long-range electrostatics. PET-MAD's energies favour large dipoles more than r²SCAN's do, so it probably exaggerates differences between layers. The slab's free faces can set its gap. The melt's height is fixed by an assumed volume for each oxide, which the added thickness mostly repeats.", "note": "This is one small glass. Its step scatters from glass to glass by 0.6 to 1.2 V, depending on the layer, so only the mean of many is a prediction. A state's shares are as the DFT code divides it among the atoms, and another division would give other shares.", "zero_of_the_shifts": "The blank only adds HfO₂ to HfO₂, which should shift nothing, yet its vacuum step lies 0.26 ± 0.05 V from that of the stack with no layer, for an unknown cause. So the zero of these shifts is unsure by about that much, and those from the blank were mostly more negative than the measured ones.", "threshold_shift_of_all_cells_V": {"mean": -0.387, "standard_error": 0.074, "cells": 104, "mean_from_the_stack_with_no_layer": -0.126}, "left_out_of_the_mean_because": "the gap was under 0.2 eV", "r2SCAN": {"vacuum_step_hafnia_less_silica_eV": -1.667, "slab_gap_eV": 0.019, "highest_filled_state_shares": {"O": 0.95, "Si": 0.0, "Hf": 0.04, "Sn": 0.01, "Hg": 0.01}, "lowest_empty_state_shares": {"O": 0.58, "Si": 0.01, "Hf": 0.03, "Sn": 0.38, "Hg": 0.01}, "threshold_shift_V": -0.023, "largest_force_left_eV_per_angstrom": 0.103, "dopants": {"Hg": {"effective_coordination_number": 2.07, "oxygen_bond_angstrom": 2.013, "share_of_its_oxygens_on_Si": 0.75, "share_of_its_oxygens_on_Hf": 0.25}, "Sn": {"effective_coordination_number": 4.7, "oxygen_bond_angstrom": 2.035, "share_of_its_oxygens_on_Si": 0.32, "share_of_its_oxygens_on_Hf": 0.74}}, "Si_O_Si_bridges": 40, "oxygens_on_one_Si": 16, "O_O_bonds": 0}, "structure_from_the_learned_potentials": {"cell_angstrom": [10.5, 10.5, 29.0], "elements": "O O O O O O O O O Si O O Si Si O Si Si Si O O O O O O O Si O O O O O Si O O O O O O O O O O Si Si Si O Si O O O Si O O O Si Si O O Si Si Si O Si O Si Si O O Si O Si Si O Hf O O O O O O O Hf Hf O O O Hf Hf O Hf O O O Hf Hf O Hf O O O Hf O O O O O O Hf O O O O Hf O O Hf O Hf Hf O O O O Hf O Hf O O O O O Hf O Hf Hf O Hf Hf O Hf O Hf O O Sn Hg O O O Sn O O Hg O O O Hg Sn O Hg O O O Sn", "tags": "10010001001010111010110111011000110111100011001000000010111011111011000022212112122111212112221111111212121121222111112212211211122222122122212211111111111111111111", "positions_angstrom": [[5.108, 3.413, 10.162], [7.977, 2.748, 6.81], [0.426, 9.484, 7.392], [9.726, 1.132, 11.338], [2.584, 2.646, 5.682], [4.185, 0.449, 6.144], [9.515, 9.741, 5.206], [1.6, 5.851, 9.783], [2.039, 4.202, 7.709], [7.746, 1.691, 8.006], [9.51, 9.445, 9.729], [6.371, 1.012, 7.549], [2.416, 0.961, 9.487], [0.568, 9.525, 5.766], [7.618, 10.41, 18.055], [5.261, 4.904, 9.579], [1.631, 5.807, 11.403], [9.56, 9.828, 8.18], [6.274, 9.676, 10.414], [1.297, 8.131, 5.268], [8.484, 6.283, 10.011], [3.876, 0.298, 9.733], [8.597, 4.931, 5.568], [0.416, 6.597, 12.072], [7.404, 2.139, 9.536], [1.875, 1.284, 14.55], [0.085, 3.268, 6.18], [8.477, 7.392, 12.679], [5.442, 5.998, 10.781], [8.351, 9.051, 7.425], [9.152, 0.88, 8.01], [5.559, 10.349, 6.802], [8.714, 3.123, 14.673], [1.422, 4.284, 11.842], [2.138, 6.81, 7.444], [2.267, 2.254, 10.458], [1.279, 10.446, 10.053], [1.654, 4.024, 18.134], [1.375, 1.951, 15.961], [9.245, 4.48, 8.152], [2.243, 1.184, 7.835], [7.773, 6.522, 7.52], [10.06, 7.766, 12.781], [4.428, 7.126, 11.437], [9.147, 3.828, 6.644], [1.614, 5.299, 5.386], [5.076, 4.508, 15.983], [8.038, 7.598, 5.183], [1.598, 0.23, 5.433], [6.657, 4.666, 8.779], [1.607, 3.85, 6.19], [4.051, 5.562, 8.702], [10.165, 6.702, 6.548], [6.602, 9.758, 5.662], [6.462, 2.667, 10.785], [1.216, 6.734, 6.109], [3.727, 3.213, 12.507], [6.288, 0.66, 14.303], [4.867, 9.519, 9.623], [2.69, 1.112, 6.265], [0.1, 9.393, 15.157], [3.04, 6.436, 11.882], [10.385, 10.263, 10.89], [4.098, 8.227, 10.273], [2.259, 2.91, 11.978], [8.066, 5.465, 8.7], [6.112, 9.274, 16.33], [10.429, 9.158, 12.043], [8.619, 6.443, 6.147], [5.19, 9.317, 8.034], [2.451, 5.576, 8.457], [8.099, 9.102, 5.813], [5.719, 3.888, 22.0], [4.249, 7.389, 23.387], [2.953, 2.142, 23.762], [7.113, 5.794, 20.225], [5.396, 9.138, 23.813], [3.479, 1.04, 14.45], [5.042, 0.512, 18.302], [8.248, 3.89, 21.81], [1.934, 2.177, 20.043], [6.835, 5.638, 22.291], [1.584, 2.142, 22.287], [10.142, 0.445, 18.236], [0.83, 9.034, 16.516], [2.134, 7.058, 17.939], [1.586, 9.14, 22.285], [7.405, 0.208, 16.043], [0.147, 2.138, 23.814], [3.461, 0.497, 19.668], [10.495, 7.998, 14.308], [2.954, 9.143, 23.76], [2.952, 5.645, 23.761], [4.249, 0.388, 23.39], [8.738, 3.645, 19.758], [9.738, 2.052, 20.241], [3.03, 3.979, 19.665], [5.219, 7.644, 12.727], [9.76, 5.299, 16.585], [9.686, 9.176, 20.051], [5.981, 9.119, 18.386], [2.999, 7.39, 21.803], [1.897, 8.983, 20.122], [5.394, 5.638, 23.812], [4.738, 3.868, 17.516], [8.203, 5.641, 23.766], [9.554, 3.024, 17.845], [8.349, 3.925, 16.401], [0.469, 3.891, 22.001], [7.12, 9.124, 20.194], [0.47, 7.391, 22.0], [0.147, 9.14, 23.813], [9.5, 7.39, 23.393], [7.238, 4.02, 18.408], [7.15, 2.02, 20.046], [6.074, 5.762, 18.458], [10.086, 7.517, 18.337], [0.67, 9.241, 18.495], [4.248, 3.888, 23.391], [8.249, 0.39, 21.808], [9.669, 5.43, 19.636], [8.205, 2.142, 23.767], [8.25, 7.389, 21.808], [0.887, 2.031, 17.913], [1.892, 5.699, 20.197], [6.836, 2.14, 22.292], [4.379, 9.109, 19.783], [7.041, 2.112, 16.697], [7.268, 7.388, 18.236], [2.998, 0.391, 21.804], [5.721, 0.39, 22.0], [9.501, 0.389, 23.391], [0.47, 0.39, 21.996], [1.584, 5.642, 22.287], [3.284, 7.332, 19.644], [5.395, 2.139, 23.817], [6.837, 9.14, 22.29], [8.665, 0.381, 19.729], [5.723, 7.389, 21.999], [9.499, 3.89, 23.394], [8.204, 9.143, 23.765], [8.601, 7.393, 19.733], [2.996, 3.89, 21.806], [0.146, 5.64, 23.815], [3.452, 7.511, 16.152], [5.73, 9.394, 13.497], [2.184, 0.346, 18.195], [4.402, 2.438, 19.746], [1.066, 10.4, 14.328], [0.499, 5.742, 18.07], [3.913, 5.569, 15.712], [5.906, 1.563, 11.827], [7.901, 5.47, 12.325], [9.122, 10.072, 15.297], [4.422, 5.544, 19.7], [7.394, 3.633, 11.714], [7.459, 8.049, 10.262], [4.956, 2.057, 13.551], [4.721, 7.387, 17.969], [9.215, 2.082, 13.048], [1.46, 2.099, 13.156], [5.385, 3.469, 14.821], [6.538, 5.226, 16.338], [5.926, 2.33, 18.381]]}, "structure_after_r2SCAN": {"cell_angstrom": [10.5, 10.5, 29.0], "elements": "O O O O O O O O O Si O O Si Si O Si Si Si O O O O O O O Si O O O O O Si O O O O O O O O O O Si Si Si O Si O O O Si O O O Si Si O O Si Si Si O Si O Si Si O O Si O Si Si O Hf O O O O O O O Hf Hf O O O Hf Hf O Hf O O O Hf Hf O Hf O O O Hf O O O O O O Hf O O O O Hf O O Hf O Hf Hf O O O O Hf O Hf O O O O O Hf O Hf Hf O Hf Hf O Hf O Hf O O Sn Hg O O O Sn O O Hg O O O Hg Sn O Hg O O O Sn", "tags": "10010001001010111010110111011000110111100011001000000010111011111011000022212112122111212112221111111212121121222111112212211211122222122122212211111111111111111111", "positions_angstrom": [[5.104, 3.376, 10.1], [7.977, 2.748, 6.81], [0.426, 9.484, 7.392], [9.753, 0.943, 11.245], [2.584, 2.646, 5.682], [4.185, 0.449, 6.144], [9.515, 9.741, 5.206], [1.619, 5.748, 9.803], [2.039, 4.202, 7.709], [7.746, 1.691, 8.006], [9.581, 9.345, 9.698], [6.371, 1.012, 7.549], [2.482, 0.924, 9.467], [0.568, 9.525, 5.766], [8.344, 10.187, 17.73], [5.252, 4.892, 9.567], [1.661, 5.682, 11.412], [9.56, 9.828, 8.18], [6.316, 9.608, 10.402], [1.297, 8.131, 5.268], [8.493, 6.24, 10.036], [3.943, 0.275, 9.722], [8.597, 4.931, 5.568], [0.319, 6.344, 11.97], [7.474, 2.205, 9.517], [2.359, 1.014, 14.386], [0.085, 3.268, 6.18], [8.536, 7.298, 12.808], [5.401, 5.943, 10.823], [8.351, 9.051, 7.425], [9.152, 0.88, 8.01], [5.559, 10.349, 6.802], [9.281, 3.323, 14.319], [1.638, 4.167, 11.919], [2.138, 6.81, 7.444], [2.414, 2.217, 10.449], [1.386, 10.374, 10.064], [2.486, 3.741, 17.899], [1.93, 1.61, 15.834], [9.245, 4.48, 8.152], [2.243, 1.184, 7.835], [7.773, 6.522, 7.52], [10.139, 7.583, 12.735], [4.402, 7.094, 11.457], [9.147, 3.828, 6.644], [1.614, 5.299, 5.386], [5.766, 4.357, 15.826], [8.038, 7.598, 5.183], [1.598, 0.23, 5.433], [6.657, 4.666, 8.779], [1.607, 3.85, 6.19], [4.051, 5.562, 8.702], [10.165, 6.702, 6.548], [6.602, 9.758, 5.662], [6.464, 2.648, 10.713], [1.216, 6.734, 6.109], [3.988, 3.155, 12.548], [6.835, 0.532, 14.054], [4.894, 9.48, 9.619], [2.69, 1.112, 6.265], [0.706, 9.11, 14.942], [2.994, 6.452, 11.91], [10.492, 10.098, 10.849], [4.129, 8.2, 10.292], [2.534, 2.822, 11.973], [8.066, 5.465, 8.7], [6.705, 8.971, 16.079], [10.508, 8.982, 12.001], [8.619, 6.443, 6.147], [5.19, 9.317, 8.034], [2.451, 5.576, 8.457], [8.099, 9.102, 5.813], [6.619, 3.628, 21.729], [5.15, 7.128, 23.116], [3.854, 1.881, 23.491], [8.01, 5.508, 19.956], [6.296, 8.878, 23.542], [3.971, 0.801, 14.256], [5.835, 0.279, 18.025], [9.149, 3.63, 21.539], [2.829, 1.927, 19.781], [7.736, 5.378, 22.02], [2.485, 1.881, 22.016], [10.894, 0.094, 17.878], [1.656, 8.693, 16.188], [3.001, 6.882, 17.639], [2.486, 8.88, 22.014], [7.987, -0.028, 15.716], [1.047, 1.878, 23.543], [4.288, 0.265, 19.417], [10.847, 7.725, 14.182], [3.855, 8.883, 23.489], [3.853, 5.384, 23.49], [5.149, 0.128, 23.119], [9.551, 3.402, 19.491], [10.674, 1.793, 19.739], [3.936, 3.721, 19.38], [5.134, 7.633, 12.796], [10.584, 5.043, 16.431], [10.549, 8.914, 19.75], [6.802, 8.878, 18.181], [3.9, 7.13, 21.532], [2.744, 8.693, 19.844], [6.294, 5.377, 23.542], [5.466, 3.752, 17.374], [9.104, 5.381, 23.495], [10.318, 2.847, 17.53], [9.062, 3.782, 16.144], [1.369, 3.631, 21.73], [8.01, 8.89, 19.907], [1.37, 7.13, 21.729], [1.048, 8.88, 23.542], [10.4, 7.13, 23.122], [8.014, 3.769, 18.156], [8.041, 1.753, 19.753], [6.894, 5.507, 18.28], [10.957, 7.211, 18.081], [1.509, 8.961, 18.218], [5.148, 3.627, 23.12], [9.15, 0.13, 21.537], [10.508, 5.16, 19.405], [9.106, 1.882, 23.496], [9.151, 7.129, 21.537], [1.594, 1.742, 17.824], [2.726, 5.479, 19.848], [7.737, 1.88, 22.022], [5.246, 8.873, 19.561], [7.802, 1.91, 16.389], [8.074, 7.139, 17.999], [3.899, 0.13, 21.533], [6.621, 0.13, 21.73], [10.402, 0.128, 23.12], [1.371, 0.13, 21.726], [2.485, 5.381, 22.016], [4.127, 7.119, 19.454], [6.296, 1.879, 23.546], [7.737, 8.879, 22.019], [9.475, 0.083, 19.408], [6.623, 7.129, 21.728], [10.399, 3.629, 23.123], [9.105, 8.882, 23.494], [9.456, 7.133, 19.469], [3.897, 3.63, 21.535], [1.047, 5.38, 23.544], [4.318, 7.315, 16.091], [6.084, 9.338, 13.201], [2.962, 0.07, 17.985], [5.292, 2.19, 19.505], [1.65, 10.086, 14.071], [1.38, 5.446, 17.912], [4.643, 5.483, 15.468], [5.978, 1.399, 11.622], [7.881, 5.408, 12.355], [9.778, 9.872, 15.194], [5.274, 5.348, 19.525], [7.233, 3.574, 11.825], [7.466, 7.983, 10.193], [5.334, 1.953, 13.399], [5.533, 7.151, 17.729], [9.534, 2.103, 12.81], [1.806, 1.891, 13.103], [5.915, 3.256, 14.713], [7.248, 5.036, 16.117], [6.765, 2.069, 18.125]]}, "run_times": ["melt and quench of 2 cells with the learned potential PET-MAD, 64 runs (164 atoms): 2,399 to 5,592 s each on 4 vCPUs (AMD EPYC, Intel Xeon).", "r²SCAN relaxation, 123 runs (164 atoms): 128 to 1,615 s each on 16 vCPUs (AMD EPYC, Intel Xeon).", "HSE06 single point, 4 runs (164 atoms): 412 to 1,012 s each on 16 vCPUs (AMD EPYC, Intel Xeon)."]}